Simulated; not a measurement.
{"formula": "SrAg5Ge2", "space_group": "Immm", "property": "electric field gradients and quadrupole couplings", "method": {"name": "r²SCAN", "program": "dft", "known_error": "In our tests on 74 crystals, 83 quadrupole couplings of various elements lay typically 10% from the measured ones, and within 25% four times in five, though small ones can be far off."}, "notes": ["The gradients are for atoms at rest. Vzz is the tensor's principal value of largest size. A coupling is the size of eQVzz/h, for the isotope's tabulated quadrupole moment Q (Stone, IAEA, INDC(NDS)-0833, 2021). A site's number counts its element's sites in the structure's order."], "caution": "Some of these results are doubtful; see the notes after them.", "values": {"sites": {"Sr": {"Vzz_1e21_V_per_m2": 3.44, "asymmetry": 0.41, "isotope": "87Sr", "quadrupole_coupling_size_MHz": 25.4, "highest_NQR_line_MHz": 4.17}, "Ag1": {"Vzz_1e21_V_per_m2": 10.0, "asymmetry": 0.93}, "Ag2": {"Vzz_1e21_V_per_m2": -5.46, "asymmetry": 0.88}, "Ge": {"Vzz_1e21_V_per_m2": -4.7, "asymmetry": 0.43, "Vzz_axis": "along c (towards a neighbouring Ag)", "isotope": "73Ge", "quadrupole_coupling_size_MHz": 22.3, "highest_NQR_line_MHz": 3.66}}}, "structure": {"cell": {"a": 4.381, "b": 7.613, "c": 9.877}, "sites": [["Sr", "2a", 0, 0, 0], ["Ag", "2d", 0.5, 0, 0.5], ["Ag", "8l", 0, 0.1827, 0.3499], ["Ge", "4j", 0.5, 0, 0.241]], "relaxed_in": "r²SCAN", "starting_structure": "a calculated one from the Alexandria database"}, "ground_state": {"method": "r²SCAN", "program": "dft", "energy_above_hull_meV_per_atom": 94, "magnetic_order": "none"}, "notes_on_the_results": {"notes": ["By Löwdin's projections, Ge's p orbital along the axis of Vzz holds 1.18 electrons, and the two across it 1.11 each on average. These counts move charge from anions to cations, so they compare only between sites with like neighbours, and to about 0.03 electron. In our tests an imbalance of under 0.2 electron followed the gradient poorly.", "At Sr, Ag1 and Ag2, a coarser mesh of k-points may change the gradient by up to a quarter, or by 0.04 × 10²¹ V/m² where it is small.", "Where the asymmetry is near 1, Vzz's sign and axis say little."]}, "run_times": {"this_property": ["r²SCAN single point with electric field gradients, 2 runs (8 atoms): 8 s (1,215 k-points) and 19 s (2,400 k-points) on 16 vCPUs (AMD EPYC).", "r²SCAN single point (8 atoms, 540 k-points): 21 s on 4 vCPUs (AMD EPYC).", "Together these used 8.6 vCPU-minutes."]}}